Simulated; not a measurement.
{"formula": "Ba2Ca2BiSbO", "space_group": "I4mm", "property": "Bader charges", "method": {"name": "r²SCAN+rVV10, with Bader's analysis of the density", "program": "our DFT code", "known_error": "In our tests on over 100 crystals, our DFT code's and VASP's mean charges of an element differed by 0.01 e in the median, and by about 0.3 e at most, in perchlorates, where our DFT code's match a calculation with all the electrons."}, "notes": ["A Bader charge is not an oxidation state: in a salt it's usually smaller, and in an alloy it also counts how the atoms share the space.", "Our own script averages the atoms' charges, and gives any maximum of the density on a bond between two like atoms of a non-metal or metalloid to those atoms.", "The values leave out spin–orbit coupling.", "The remaining notes are on the crystal's structure and ground state.", "The ground state's two gaps alone don't show whether spin–orbit coupling has inverted the bands.", "Without spin–orbit coupling, the gap in r²SCAN+rVV10 of a compound of Pb, Bi or Po can be far wider than the real one, as it is in PbTe and Bi₂Te₃.", "With spin–orbit coupling a gap in r²SCAN+rVV10 is usually too narrow, unless the bands are inverted, so it needn't be nearer the real one than the gap without."], "values": {"mean_charges_e": {"Ba": 1.29, "Ca": 1.42, "Bi": -1.92, "Sb": -1.97, "O": -1.54}, "mean_basin_volumes_Å3": {"Ba": 30.0, "Ca": 14.2, "Bi": 54.4, "Sb": 53.1, "O": 17.7}}, "structure": {"cell": {"a": 4.908, "c": 17.73}, "sites": [["Ba", "2a", 0, 0, 0], ["Ba", "2a", 0, 0, 0.3293], ["Ca", "4b", 0, 0.5, 0.1623], ["Bi", "2a", 0, 0, 0.7914], ["Sb", "2a", 0, 0, 0.5368], ["O", "2a", 0, 0, 0.1616]], "relaxed_in": "r²SCAN+rVV10", "starting_structure": "a calculated one from the Open Quantum Materials Database"}, "ground_state": {"method": "r²SCAN+rVV10", "program": "our DFT code", "energy_above_hull_meV_per_atom": 1, "magnetic_order": "none"}, "run_times": {"this_property": ["Our DFT code, r²SCAN+rVV10 single point with Bader charges (7 atoms, 243 k-points): 27 s on 4 vCPUs (AMD EPYC)."]}}